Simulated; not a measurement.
{"material": "amorphous SiO₂/largely crystalline HfO₂ with an oxide layer of 75% Al and 25% Gd", "family": "dipole layers between amorphous silica and largely crystalline hafnia", "design": {"dopant": "Al", "codopant": "Gd", "share": 25}, "added_cations_1e14_per_cm2": {"Al": 5.44, "Gd": 1.81}, "method": "Learned potentials made this structure. NEP89 quenched the two films, and PET-MAD relaxed them, and then, with every mass set to 25 u, melted the middle of the stack at 5000 K, held it at 3200 K for 4.5 ps, cooled it to 1400 K in 9 ps and then to 100 K, and relaxed it. r²SCAN in VASP at 420 eV (PAW, Γ point, dipole correction) then relaxed it for up to 12 steps, towards 0.12 eV/Å. Atoms tagged 0 stayed where the potentials put them, and those tagged 2 moved as one body. A threshold shift is the vacuum step of a blank, which is the same stack with a layer of HfO₂, less this stack's. The learned potential is poor for open 4f shells, so it melted Y in place of Gd, and only the DFT relaxation tells the two apart. There Gd is trivalent, with its 4f electrons held in the core, so their levels are left out of the gap. Our DFT code has no PAW file of Eu, Gd or Yb with 4f in the core, so VASP calculated these cells. The undoped ones are our DFT code's.", "check_against_measurements": "This method missed its check: for six elements, differences between mean shifts were 0.32 V off, where 0.25 was allowed and predicting no change gives 0.44. That supports a large change's direction, and not its size. The other quantities are unchecked. Measured with Al alone, in other stacks: +40 mV for each 10¹⁴/cm² (Suarez-Segovia et al., IEEE Electron Device Letters), and +0.12 V for 0.56 nm of its oxide (Zheng et al., IEEE Transactions on Electron Devices, 2022). Measured with Gd alone, in other stacks: about −0.35 V from a cap of unknown dose, though +0.11 V without the gate's silicon overlayer (Caraveo-Frescas et al., Applied Physics Letters, 2012).", "limits": "There is no silicon channel, gate metal or fixed charge, and the layer was put at the interface by hand. The potentials have no explicit long-range electrostatics. PET-MAD's energies favour large dipoles more than r²SCAN's do, so it probably exaggerates differences between layers. The slab's free faces can set its gap. The melt's height is fixed by an assumed volume for each oxide, which the added thickness mostly repeats.", "note": "This is one small glass. Its step scatters from glass to glass by 0.6 to 1.2 V, depending on the layer, so only the mean of many is a prediction. A state's shares are of its weight inside VASP's PAW spheres, and another division would give other shares.", "zero_of_the_shifts": "The blank only adds HfO₂ to HfO₂, which should shift nothing, yet its vacuum step lies 0.26 ± 0.05 V from that of the stack with no layer, for an unknown cause. So the zero of these shifts is unsure by about that much, and those from the blank were mostly more negative than the measured ones. This layer's mean shift is negative from the blank and positive from the stack with no layer, so the calculation doesn't show which way it moves a threshold.", "threshold_shift_of_all_cells_V": {"mean": -0.094, "standard_error": 0.076, "cells": 127, "mean_from_the_stack_with_no_layer": 0.171}, "r2SCAN": {"vacuum_step_hafnia_less_silica_eV": -0.968, "slab_gap_eV": 4.277, "highest_filled_state_shares": {"O": 0.88, "Si": 0.0, "Hf": 0.12, "Al": 0.0, "Gd": 0.0}, "lowest_empty_state_shares": {"O": 0.14, "Si": 0.0, "Hf": 0.85, "Al": 0.0, "Gd": 0.0}, "threshold_shift_V": -0.582, "largest_force_left_eV_per_angstrom": 0.243, "dopants": {"Al": {"effective_coordination_number": 4.01, "oxygen_bond_angstrom": 1.777, "share_of_its_oxygens_on_Si": 0.41, "share_of_its_oxygens_on_Hf": 0.64}, "Gd": {"effective_coordination_number": 5.09, "oxygen_bond_angstrom": 2.304, "share_of_its_oxygens_on_Si": 0.6, "share_of_its_oxygens_on_Hf": 0.6}}, "Si_O_Si_bridges": 42, "oxygens_on_one_Si": 13, "O_O_bonds": 0}, "structure_from_the_learned_potentials": {"cell_angstrom": [10.5, 10.5, 29.0], "elements": "O O Si O O O O O O O Si O O O Si Si O O Si Si O O Si Si O O Si O Si Si O Si Si Si Si Si O Si Si O Si O Si O O O O O Si O O O O O O Si O O O O O O O Si O O Si O O O O O Hf O O Hf O O O O O Hf Hf Hf O Hf O O O O Hf O O O Hf O O Hf Hf O O O O O O O Hf O O O Hf Hf Hf O O O O O O O O Hf O O O Hf Hf Hf O Hf O Hf O O Hf O O O O Hf Hf Hf O O O O O Al O O O Al O Gd O Al Gd O O Al Al O O Al", "tags": "01011101001011010000100101111100011100000000010100001111011111011111100021121221221111222221221111221121121221112112212122112112122221121122122111111111111111111111", "positions_angstrom": [[8.918, 8.432, 8.559], [1.504, 10.29, 19.927], [9.775, 1.052, 7.325], [7.812, 10.079, 10.221], [9.672, 8.606, 11.294], [5.75, 0.76, 11.24], [4.837, 8.443, 8.157], [0.798, 9.477, 13.426], [6.283, 1.078, 8.773], [0.777, 1.049, 6.738], [4.773, 9.878, 14.102], [5.702, 6.305, 5.728], [0.86, 10.415, 10.939], [5.146, 6.532, 10.194], [7.134, 6.383, 6.601], [3.223, 2.102, 13.22], [3.78, 4.45, 5.474], [2.109, 9.531, 5.613], [1.842, 8.138, 6.454], [5.511, 2.351, 8.127], [6.272, 10.468, 14.678], [2.535, 3.349, 7.427], [4.111, 5.93, 6.124], [8.318, 3.86, 10.656], [6.579, 3.515, 7.904], [3.349, 1.5, 11.701], [0.658, 1.224, 10.042], [9.682, 4.47, 11.338], [10.371, 9.846, 12.13], [8.507, 8.617, 10.153], [4.159, 5.885, 7.748], [8.142, 3.76, 7.626], [2.794, 3.078, 8.996], [2.463, 4.976, 13.69], [0.77, 3.969, 11.192], [9.48, 3.755, 16.343], [8.94, 2.442, 7.026], [2.239, 0.499, 6.311], [9.228, 8.556, 6.968], [8.087, 7.658, 6.199], [5.133, 6.892, 8.591], [8.111, 5.044, 6.601], [3.501, 2.99, 6.163], [4.367, 2.756, 9.196], [4.866, 2.257, 6.653], [0.394, 2.396, 11.13], [2.849, 6.98, 5.805], [7.105, 4.816, 11.14], [3.508, 9.333, 8.486], [3.264, 0.193, 7.592], [6.653, 6.576, 8.143], [2.259, 8.384, 8.023], [7.499, 7.452, 10.69], [0.103, 4.45, 17.314], [1.398, 4.661, 12.5], [4.246, 0.182, 11.304], [0.204, 7.961, 6.511], [1.941, 4.135, 9.98], [7.814, 2.293, 10.77], [6.091, 6.335, 12.792], [4.334, 9.628, 12.551], [3.483, 3.659, 13.553], [8.663, 4.085, 9.137], [7.001, 0.952, 10.254], [3.696, 9.858, 10.017], [8.092, 7.131, 14.726], [6.449, 6.326, 11.199], [1.986, 1.679, 9.265], [9.511, 3.751, 14.72], [9.102, 10.183, 6.716], [2.8, 1.732, 5.38], [9.939, 0.973, 8.945], [10.256, 7.849, 23.193], [2.946, 2.048, 18.521], [3.409, 7.21, 16.617], [6.755, 2.601, 23.195], [1.132, 8.16, 16.078], [1.508, 3.894, 23.567], [3.255, 1.126, 21.806], [4.816, 5.207, 20.086], [10.254, 9.1, 21.609], [3.255, 2.6, 23.193], [5.288, 1.343, 18.514], [10.408, 8.538, 19.555], [10.185, 9.9, 17.99], [8.574, 6.197, 18.127], [8.506, 1.455, 23.62], [3.255, 6.377, 21.808], [6.756, 6.376, 21.807], [8.504, 9.144, 23.567], [8.506, 5.264, 22.095], [8.507, 10.294, 19.981], [10.256, 6.378, 21.804], [1.504, 1.453, 23.618], [1.462, 0.841, 18.215], [4.992, 2.622, 20.028], [10.389, 2.079, 19.031], [4.879, 5.947, 17.481], [3.256, 7.85, 23.195], [5.005, 1.454, 23.619], [1.715, 7.695, 19.641], [8.897, 9.902, 15.56], [10.255, 1.127, 21.807], [5.547, 5.796, 15.517], [2.919, 9.78, 17.789], [5.006, 6.704, 23.619], [7.301, 8.641, 15.524], [6.754, 9.099, 21.611], [10.254, 3.851, 21.613], [8.196, 4.765, 16.642], [6.808, 8.828, 19.291], [8.622, 0.98, 18.342], [6.757, 7.849, 23.194], [4.984, 7.811, 18.875], [5.084, 1.562, 16.626], [5.001, 3.895, 23.568], [8.502, 3.896, 23.569], [9.172, 2.155, 16.657], [6.756, 1.127, 21.808], [5.005, 10.226, 19.872], [8.508, 6.703, 23.62], [5.005, 0.014, 22.094], [10.379, 7.057, 17.968], [6.871, 10.377, 17.967], [3.255, 3.85, 21.61], [3.363, 3.868, 19.448], [6.477, 4.051, 19.49], [1.504, 0.014, 22.092], [1.434, 4.513, 19.967], [5.005, 5.264, 22.095], [5.005, 9.144, 23.568], [8.504, 0.015, 22.094], [6.755, 3.849, 21.612], [1.057, 0.314, 16.065], [3.342, 8.792, 19.536], [1.503, 9.144, 23.566], [8.764, 4.699, 19.666], [6.988, 2.738, 14.488], [3.256, 9.098, 21.61], [10.256, 2.6, 23.195], [1.5, 6.102, 16.857], [1.504, 5.264, 22.095], [1.504, 6.704, 23.62], [6.651, 5.844, 18.554], [7.45, 7.915, 17.379], [1.732, 5.167, 15.135], [8.523, 7.663, 19.699], [5.754, 1.693, 15.076], [2.941, 5.257, 17.962], [5.084, 3.959, 17.922], [7.215, 2.29, 18.777], [4.911, 6.691, 14.078], [3.288, 9.771, 14.94], [8.863, 1.554, 14.377], [4.43, 1.274, 13.977], [10.367, 3.759, 19.735], [7.481, 5.039, 14.495], [3.365, 6.281, 13.48], [5.318, 8.342, 14.597], [1.721, 0.053, 14.42], [10.428, 9.432, 16.264], [9.293, 0.419, 12.666], [1.808, 1.649, 13.807], [2.785, 8.783, 16.325]]}, "structure_after_r2SCAN": {"cell_angstrom": [10.5, 10.5, 29.0], "elements": "O O Si O O O O O O O Si O O O Si Si O O Si Si O O Si Si O O Si O Si Si O Si Si Si Si Si O Si Si O Si O Si O O O O O Si O O O O O O Si O O O O O O O Si O O Si O O O O O Hf O O Hf O O O O O Hf Hf Hf O Hf O O O O Hf O O O Hf O O Hf Hf O O O O O O O Hf O O O Hf Hf Hf O O O O O O O O Hf O O O Hf Hf Hf O Hf O Hf O O Hf O O O O Hf Hf Hf O O O O O Al O O O Al O Gd O Al Gd O O Al Al O O Al", "tags": "01011101001011010000100101111100011100000000010100001111011111011111100021121221221111222221221111221121121221112112212122112112122221121122122111111111111111111111", "positions_angstrom": [[8.918, 8.432, 8.559], [1.416, 9.52, 19.655], [9.775, 1.052, 7.325], [7.774, 10.027, 10.203], [9.682, 8.471, 11.187], [5.736, 0.734, 11.241], [4.837, 8.443, 8.157], [0.665, 9.305, 13.378], [6.283, 1.078, 8.773], [0.777, 1.049, 6.738], [4.729, 9.71, 14.044], [5.702, 6.305, 5.728], [0.873, 10.331, 10.887], [5.107, 6.475, 10.169], [7.134, 6.383, 6.601], [3.137, 1.941, 13.193], [3.78, 4.45, 5.474], [2.109, 9.531, 5.613], [1.842, 8.138, 6.454], [5.511, 2.351, 8.127], [6.277, 10.289, 14.504], [2.535, 3.349, 7.427], [4.111, 5.93, 6.124], [8.302, 3.822, 10.648], [6.579, 3.515, 7.904], [3.298, 1.368, 11.674], [0.676, 1.179, 10.032], [9.662, 4.405, 11.341], [10.35, 9.71, 12.019], [8.462, 8.563, 10.122], [4.159, 5.885, 7.748], [8.142, 3.76, 7.626], [2.794, 3.078, 8.996], [2.366, 4.81, 13.734], [0.747, 3.91, 11.188], [9.372, 3.297, 16.176], [8.94, 2.442, 7.026], [2.239, 0.499, 6.311], [9.228, 8.556, 6.968], [8.087, 7.658, 6.199], [5.133, 6.892, 8.591], [8.111, 5.044, 6.601], [3.501, 2.99, 6.163], [4.367, 2.756, 9.196], [4.866, 2.257, 6.653], [0.406, 2.33, 11.138], [2.849, 6.98, 5.805], [7.102, 4.786, 11.17], [3.508, 9.333, 8.486], [3.264, 0.193, 7.592], [6.653, 6.576, 8.143], [2.259, 8.384, 8.023], [7.437, 7.42, 10.671], [-0.124, 3.848, 17.38], [1.363, 4.608, 12.482], [4.257, 0.093, 11.301], [0.204, 7.961, 6.511], [1.908, 4.108, 9.971], [7.794, 2.262, 10.765], [5.971, 6.293, 12.733], [4.392, 9.453, 12.467], [3.381, 3.492, 13.557], [8.663, 4.085, 9.137], [6.987, 0.915, 10.251], [3.689, 9.812, 10.01], [7.986, 6.992, 14.616], [6.397, 6.286, 11.176], [1.994, 1.665, 9.256], [9.5, 3.275, 14.56], [9.102, 10.183, 6.716], [2.8, 1.732, 5.38], [9.939, 0.973, 8.945], [10.159, 7.099, 22.869], [2.809, 1.456, 18.292], [3.364, 6.789, 16.56], [6.659, 1.851, 22.871], [1.148, 7.782, 15.889], [1.412, 3.144, 23.243], [3.159, 0.376, 21.482], [4.746, 4.512, 19.778], [10.158, 8.35, 21.285], [3.159, 1.85, 22.869], [5.133, 0.616, 18.278], [10.327, 7.909, 19.236], [10.138, 9.29, 17.765], [8.49, 5.565, 17.996], [8.409, 0.705, 23.296], [3.159, 5.627, 21.484], [6.66, 5.626, 21.483], [8.408, 8.394, 23.243], [8.41, 4.514, 21.77], [8.352, 9.61, 19.617], [10.16, 5.628, 21.48], [1.408, 0.703, 23.294], [1.35, 0.238, 18.032], [4.886, 1.961, 19.692], [10.266, 1.384, 18.727], [4.839, 5.382, 17.326], [3.159, 7.1, 22.87], [4.909, 0.704, 23.295], [1.663, 7.001, 18.973], [8.762, 9.637, 15.642], [10.159, 0.377, 21.483], [5.537, 5.491, 15.373], [2.982, 9.313, 17.569], [4.91, 5.954, 23.295], [7.149, 8.365, 15.578], [6.658, 8.349, 21.287], [10.158, 3.101, 21.289], [8.152, 4.404, 16.34], [6.774, 8.167, 19.068], [8.492, 0.284, 17.91], [6.66, 7.099, 22.87], [4.945, 7.134, 18.707], [4.9, 0.947, 16.426], [4.905, 3.145, 23.244], [8.406, 3.146, 23.245], [8.906, 1.746, 16.486], [6.659, 0.377, 21.483], [4.933, 9.525, 19.62], [8.412, 5.953, 23.296], [4.909, -0.736, 21.77], [10.176, 6.564, 17.604], [6.705, 9.66, 17.588], [3.159, 3.1, 21.285], [3.263, 3.242, 19.14], [6.394, 3.326, 19.17], [1.408, -0.736, 21.768], [1.338, 3.882, 19.67], [4.909, 4.514, 21.771], [4.908, 8.394, 23.244], [8.408, -0.735, 21.77], [6.659, 3.099, 21.287], [0.93, -0.056, 15.965], [3.291, 8.13, 19.202], [1.407, 8.394, 23.241], [8.627, 4.004, 19.445], [6.794, 2.588, 14.377], [3.159, 8.348, 21.286], [10.159, 1.85, 22.871], [1.486, 5.808, 16.891], [1.408, 4.514, 21.771], [1.408, 5.954, 23.295], [6.594, 5.174, 18.343], [7.392, 7.294, 17.255], [1.572, 4.885, 15.146], [8.483, 6.995, 19.525], [5.628, 1.507, 15.011], [2.914, 4.69, 17.727], [5.044, 3.371, 17.579], [7.068, 1.531, 18.483], [4.853, 6.503, 14.074], [3.189, 9.516, 14.774], [8.559, 1.194, 14.226], [4.341, 1.07, 13.905], [10.275, 3.129, 19.286], [7.478, 4.835, 14.255], [3.264, 6.13, 13.589], [5.195, 8.162, 14.671], [1.646, -0.148, 14.352], [10.37, 8.976, 16.009], [9.226, 0.261, 12.467], [1.74, 1.448, 13.775], [2.817, 8.358, 16.076]]}, "run_times": ["melt and quench of 2 cells with the learned potential PET-MAD, 64 runs (164 atoms): 2,095 to 5,584 s each on 4 vCPUs (AMD EPYC, Intel Xeon).", "r²SCAN relaxation in VASP, 128 runs (164 atoms): 663 to 18,390 s each on 16 vCPUs (AMD EPYC, Intel Xeon).", "HSE06 single point in VASP, 4 runs (164 atoms): 1,049 to 1,639 s each on 16 vCPUs (AMD EPYC, Intel Xeon)."]}